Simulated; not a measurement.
{"formula": "BaSr3F8", "space_group": "Pm-3m", "property": "point defect", "of": {"defect": "interstitial H"}, "method": {"name": "HSE06 supercell at one k-point, with the atoms held where r²SCAN left them after a search in PBEsol, and corrected for its size", "program": "VASP 6.6.1, with our DFT code for the band gap and the permittivities, and pydefect 0.10.1 for the correction", "known_error": "Hydrogen's levels were 0.09 eV from measured ones on average in eight semiconductors, though in wide gaps it came out deep where a shallow state is also seen."}, "notes": ["Charges from +1 to −1 were calculated, in a supercell of 48 atoms whose images lie 10.2 Å apart. There, at one mean-value k-point, away from Γ, VASP relaxed ten defect structures with PBEsol, and then, with r²SCAN, the best at each charge that the defect held. A relaxation stops, often at its first step in the second functional, once it is predicted to gain under 4 meV more in the first or 8 meV in the second, and that gain is counted. One that runs out of steps may have up to 50 meV left. The size correction (after Kumagai and Oba) uses a static permittivity of 7.0.", "Only its likeliest places were calculated, so a lower one may have been missed. Only the nearest neighbours are listed, so longer bonds may be left out.", "The remaining notes are on the crystal's structure and ground state.", "The gap of a halide in r²SCAN is typically 25 to 35% too narrow, by our tests."], "caution": "Some of these results are doubtful; see the notes after them.", "values": {"host_band_gap_eV": 8.62, "stable_charges": [1, -1], "transition_levels": [{"charges": "+1/-1", "above_valence_band_eV": 5.62, "below_conduction_band_eV": 3.0}]}, "structure": {"cell": {"a": 5.894}, "sites": [["Ba", "1a", 0, 0, 0], ["Sr", "3c", 0, 0.5, 0.5], ["F", "8g", 0.2574, 0.2574, 0.2574]], "relaxed_in": "r²SCAN", "starting_structure": "a calculated one from the Alexandria database"}, "ground_state": {"method": "r²SCAN", "program": "our DFT code", "energy_above_hull_meV_per_atom": 14, "magnetic_order": "none"}, "notes_on_the_results": {"notes": ["VASP then ran HSE06 on three of the defect's structures and on the perfect cell, with the atoms held. Those are the states that were stable in r²SCAN or might become so, and the hybrid hasn't tested any other charge. The valence-band top is the perfect cell's highest level, moved by r²SCAN's step from its k-point to the true top, and the gap of 8.6 eV is HSE06's by our DFT code.", "As the Fermi level rises through the gap, the defect's charge goes from +1 to −1. (+1/−1) lies 5.62 eV above the valence-band top and 3.00 eV below the conduction-band bottom. It takes more than one electron at once (negative U), and there the charge 0 lies 0.56 eV higher.", "Counting from the valence-band top, the study from r²SCAN's energies, in the same gap, has (+1/−1) at 5.46 eV.", "At a charge of +1, it has 2 F at 1.13 Å. At a charge of −1, it has 8 F at 2.71 Å, 4 Sr at 2.82 Å and 2 Ba at 2.83 Å.", "HSE06 often makes so wide a gap too narrow, by a few tenths of an eV or, in the widest, by over 2 eV, so levels may lie further from one edge or both than is given, and one just inside the true gap may be missed."]}, "run_times": {"this_property": ["Our DFT code, r²SCAN single point (12 atoms, 54 k-points): 6 s on 4 vCPUs (AMD EPYC).", "Our DFT code, HSE06 single point (12 atoms, 32 k-points): 12 s on 16 vCPUs (AMD EPYC).", "Our DFT code, r²SCAN single point with band energies (12 atoms, 5×5×5 k-mesh, bands at 4 k-points): 7 s on 4 vCPUs (AMD EPYC).", "Our DFT code, r²SCAN DFPT Γ-point phonons, permittivity and Born charges with their ground state (12 atoms, 54 k-points, further k-points of its own for the field's response): 15 s on 16 vCPUs (AMD EPYC).", "pydefect, finite-size charge corrections, 12 runs: 2 to 3 s each on 4 vCPUs (AMD EPYC), summing to 32 s.", "Its runs, timed or not, include those on the perfect crystal, and the semilocal search for the defect's structures."]}}